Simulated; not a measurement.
{"formula": "BaLuSi4N7", "space_group": "P6_3mc", "property": "refractive index and optical absorption", "method": {"name": "r²SCAN by independent particles, moved to HSE06's gap, without excitons, local fields, phonons or spin–orbit coupling", "program": "dft", "known_error": "In our tests on 54 crystals with direct gaps over 1.2 eV, it missed the refractive index measured below the gap by 3% on average, while Abbe numbers were about a quarter too high, and absorption near the edge was often only half the measured."}, "notes": ["The remaining notes are on the crystal's structure and ground state.", "The gap in r²SCAN is typically 20 to 30% too narrow, by our tests."], "values": {"refractive_index_at_long_wavelengths": 2.16, "electronic_permittivity": 4.67, "refractive_index_at_589_nm": 2.21, "refractive_index_at_589_nm_by_polarisation": {"across c": 2.21, "along c": 2.22}, "birefringence_at_long_wavelengths": 0.009, "birefringence_at_589_nm": 0.012, "abbe_number": 35, "onset_of_direct_absorption_at_1_per_μm_eV": 4.62, "onset_above_band_gap_eV": 0.36, "onset_of_direct_absorption_at_10_per_μm_eV": 5.27, "direct_absorption_at_589_nm_per_μm": 0, "efficiency_of_an_ideal_solar_cell_0.5_μm_thick_by_direct_absorption_percent": 0.0}, "structure": {"cell": {"a": 6.017, "c": 9.796}, "sites": [["Ba", "2b", "1/3", "2/3", 0], ["Lu", "2b", "1/3", "2/3", 0.3738], ["Si", "2a", 0, 0, 0.4507], ["Si", "6c", 0.1741, 0.8259, 0.6837], ["N", "2a", 0, 0, 0.2593], ["N", "6c", 0.154, 0.846, 0.51], ["N", "6c", 0.4889, 0.5111, 0.7377]], "relaxed_in": "r²SCAN", "starting_structure": "a guess, made by putting other elements into another crystal's structure, and relaxing or resizing it with learned potentials"}, "ground_state": {"method": "r²SCAN", "program": "dft", "energy_above_hull_meV_per_atom": 0, "magnetic_order": "none"}, "notes_on_the_results": {"notes": ["Every transition is moved up by 0.70 eV, which makes the least direct gap 4.43 eV, as in HSE06. The band gap in HSE06 is 4.26 eV, and without phonons nothing is absorbed between the two.", "The transition across r²SCAN's least direct gap, at Γ, is forbidden or nearly so: its Kane energy 2|p|²/m is under 0.01 eV. The first transition at that point whose mean Kane energy is 1 eV or more lies 0.37 eV higher.", "Some polarisation reaches 1 per μm at 4.59 eV, and at 4.89 eV all of them do, a spread of 0.31 eV. By axis, it is first reached at 4.89 eV across c and 4.59 eV along c.", "Up to 11 eV, the mean ε₂, smoothed by 0.1 eV, has a peak of 6.1 at 9.2 eV.", "The onsets share the error of HSE06's gap. In our tests on crystals other than halides to which it gave 4 to 6 eV, HSE06 missed 14 measured band gaps by 0.4 eV on average, nearly always too narrow, and 28 edges of absorption by as much, either way."]}, "run_times": {"this_property": ["HSE06 single point with band energies (26 atoms, 18 k-points, bands at 2 k-points): 27 s on 16 vCPUs (AMD EPYC).", "r²SCAN single point with independent-particle optics (26 atoms, 75 k-points, 176 bands, k·p interpolation between the k-points): 71 s on 4 vCPUs (AMD EPYC).", "r²SCAN single point with independent-particle optics (26 atoms, 75 k-points, 1 k-point for the optics, 63 empty bands): 37 s on 4 vCPUs (Intel Xeon).", "Together these used 14 vCPU-minutes."]}}